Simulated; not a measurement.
{"formula": "URhIn5", "space_group": "P4/mmm", "property": "Bader charges", "method": {"name": "r²SCAN, with Bader's analysis of the density", "program": "our DFT code", "known_error": "In our tests on over 100 crystals, our DFT code's and VASP's mean charges of an element differed by 0.01 e in the median, and by about 0.3 e at most, in perchlorates, where our DFT code's match a calculation with all the electrons."}, "notes": ["Sites are numbered by element in the order of the structure's list, and are given only where an element's atoms differ by 0.05 e or more.", "A Bader charge is not an oxidation state: in a salt it's usually smaller, and in an alloy it also counts how the atoms share the space.", "Our own script averages the atoms' charges, and gives any maximum of the density on a bond between two like atoms of a non-metal or metalloid to those atoms.", "Electrons between the atoms, as in an electride, count as an atom's unless the density has a maximum there.", "The values leave out spin–orbit coupling.", "The remaining notes are on the crystal's structure and ground state.", "A partly filled 5f shell has several states in r²SCAN, and a calculation can end in one that is up to 0.1 eV per atom above the lowest, with another gap and another ranking of the magnetic orders. In our tests, r²SCAN's volumes for metals with moments on uranium ran from 4% too small to 7% too large.", "DFT can miss strong correlation in the 5f bands of uranium, so the real states at the Fermi level may be quite different.", "r²SCAN can give a metal moments that are too large, or that the real one lacks, and can choose the wrong order."], "caution": "The crystal's structure or ground state is in some doubt; see the notes after the results.", "structure": {"cell": {"a": 4.638, "c": 7.521}, "sites": [["U", "1a", 0, 0, 0], ["Rh", "1b", 0, 0, 0.5], ["In", "1c", 0.5, 0.5, 0], ["In", "4i", 0, 0.5, 0.3035]], "relaxed_in": "r²SCAN", "starting_structure": "a calculated one from the Open Quantum Materials Database"}, "values": {"mean_charges_e": {"U": 1.19, "Rh": -0.98, "In": -0.04}, "charges_of_unlike_sites_e": {"In1": -0.41, "In2": 0.05}, "mean_basin_volumes_Å3": {"U": 23.4, "Rh": 21.4, "In": 23.4}}, "ground_state": {"method": "r²SCAN", "program": "our DFT code", "energy_above_hull_meV_per_atom": 0, "magnetic_order": "antiferromagnetic", "kind_of_order_is_decided_in_this_method": false}, "notes_on_the_results": {"notes": ["The remaining notes are on the crystal's structure and ground state.", "The ground state's moments on uranium are the spins alone, without the orbital moments that spin–orbit coupling brings. The real moments on uranium, and their order, may be quite different, and in many such metals they vanish.", "Its orders lie further apart than couplings of spins could put them, mostly by their fillings of the 5f orbitals, so the order is in doubt."]}, "run_times": {"this_property": ["Our DFT code, r²SCAN single point with Bader charges (14 atoms, 288 k-points, spin-polarised): 52 s on 16 vCPUs (AMD EPYC)."]}}